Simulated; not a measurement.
{"formula": "Ag2CdSiTe4", "space_group": "I-42m", "property": "surface energy and band edges", "of": {"face": "(1 0 1)", "terminations": ["half a plane of Cd, with Te at 0.85 Å beneath it as cut", "half a plane of Cd, with Te at 0.85 Å beneath it as cut"]}, "method": {"name": "r²SCAN+rVV10 on a slab, with HSE06 for the band edges that are marked so", "program": "dft", "known_error": "In our tests on ten faces, ionisation energies were on average 0.4 eV off in HSE06 and 0.8 in r²SCAN, and up to 1.1 and 1.7 too low (MgO), and seven faces' affinities 0.3 and 0.4 eV off on average, and up to 0.9 and 1.2; the surface energy is untested."}, "notes": ["The cut leaves half of one plane on each side, and a face that ends in a whole plane can have very different values.", "The cut breaks 4.5 Ag–Te (2.75 Å) and 4.5 Cd–Te (2.86 Å) bonds per nm², for the two new faces together.", "The slab's two sides end in the same planes, but their atoms may lie differently, so its energy and stress are their means, and any pair of numbers has one for each.", "The slab is bare and stoichiometric. A learned potential (PET-OMat) chose its cut and starting positions, from which r²SCAN+rVV10 relaxed it, with its middle held. A reconstruction may have been missed.", "The remaining notes are on the crystal's structure and ground state.", "r²SCAN+rVV10 puts Cu's and Ag's filled d levels too high, so such a compound's gap is typically 0.6 to 1.1 eV too narrow, and can close.", "With spin–orbit coupling a gap in r²SCAN+rVV10 is usually too narrow, so it needn't be nearer the real one than the gap without."], "caution": "Some of these results are doubtful; see the notes after them.", "values": {"mean_surface_energy_J_per_m2": 0.41, "ionisation_energy_eV": [5.14, 5.15], "electron_affinity_eV": [4.49, 4.49], "ionisation_energy_hse06_eV": [5.43, 5.43], "electron_affinity_hse06_eV": [4.32, 4.32], "mean_tensile_surface_stress_averaged_over_directions_N_per_m": 0.0, "outer_atoms_move_out_from_slab_middle_A": [{"Cd": -1.97}, {"Cd": -1.93}]}, "structure": {"cell": {"a": 6.269, "c": 12.613}, "sites": [["Ag", "4d", 0, 0.5, 0.25], ["Cd", "2a", 0, 0, 0], ["Si", "2b", 0, 0, 0.5], ["Te", "8i", 0.2276, 0.2276, 0.3785]], "relaxed_in": "r²SCAN+rVV10", "starting_structure": "a calculated one, made by putting other elements into a structure from the Materials Project or the Crystallography Open Database and relaxing it with the learned potential PET-OMat", "slab": {"atoms": 64, "thickness_A": 22.5, "surface_cell": {"a": 7.71, "b": 11.75, "gamma": 102.8}}}, "ground_state": {"method": "r²SCAN+rVV10", "program": "dft", "energy_above_hull_meV_per_atom": 13, "magnetic_order": "none"}, "notes_on_the_results": {"notes": ["Relaxing forms new Ag–Cd bonds of 2.90 Å.", "It moves Cd atoms by up to 2.2 Å, so the values are of a face that has rearranged, and may no longer end as it was cut.", "The values leave out spin–orbit coupling, which takes the crystal's gap from 0.66 to 0.47 eV, and can move both band edges.", "Another cut of this face, which the learned potential puts about as low or lower, wasn't calculated to the end or failed a check."]}, "run_times": {"this_property": ["The learned potential PET-OMat, first guess at the structure, which DFT may not use (8 atoms): 7 s on 4 vCPUs (AMD EPYC).", "The learned potential PET-OMat, screening and relaxations of candidate slabs, 3 runs (at most 128 atoms): from 50 s (1 face) to 3.1 min (13 faces) on 16 vCPUs, summing to 5.8 min.", "r²SCAN+rVV10 relaxation in a fixed cell (16 atoms, 16 k-points, cell with vacuum, 5 steps): 62 s on 4 vCPUs (Intel Xeon 6975P-C).", "r²SCAN+rVV10 relaxation in a fixed cell, 6 runs (cell with vacuum): from 35 s (24 atoms, 16 k-points, 6 steps) to 3.2 min (64 atoms, 6 k-points, 7 steps) on 16 vCPUs (AMD EPYC), summing to 11 min.", "r²SCAN+rVV10 single point, 8 runs: from 23 s (16 atoms, 9 k-points, cell with vacuum) to 65 s (16 atoms, 80 k-points) on 4 vCPUs, summing to 5.9 min.", "r²SCAN+rVV10 single point, 16 runs: from 15 s (24 atoms, 25 k-points, cell with vacuum) to 6.0 min (80 atoms, 28 k-points, cell with vacuum) on 16 vCPUs (AMD EPYC), summing to 32 min.", "r²SCAN+rVV10 single point with band energies, 3 runs (cell with vacuum): from 37 s (24 atoms, 25 k-points, bands at 16 k-points) to 6.9 min (64 atoms, 12 k-points, bands at 17 k-points) on 16 vCPUs (AMD EPYC), summing to 9.3 min.", "r²SCAN+rVV10 single point with band energies (8 atoms, 75 k-points, bands at 1 k-point): 9 s on 4 vCPUs (AMD EPYC).", "HSE06 single point with band energies (8 atoms, 75 k-points, bands at 2 k-points): 43 s on 16 vCPUs (AMD EPYC).", "HSE06 single point, 3 runs: from 30 s (8 atoms, 75 k-points) to 18 min (24 atoms, 6 k-points, cell with vacuum) on 16 vCPUs (AMD EPYC), summing to 22 min.", "HSE06 single point (48 atoms, 6 k-points, cell with vacuum): 39 min on 32 vCPUs (AMD EPYC).", "Together these used 43 vCPU-hours.", "These runs were for 5 cuts of its faces together."]}}